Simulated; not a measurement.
{"formula": "Fe7Co2", "space_group": "P-3m1", "property": "Bader charges", "method": {"name": "r²SCAN, with Bader's analysis of the density", "program": "our DFT code", "known_error": "In our tests on over 100 crystals, our DFT code's and VASP's mean charges of an element differed by 0.01 e in the median, and by about 0.3 e at most, in perchlorates, where our DFT code's match a calculation with all the electrons."}, "notes": ["Sites are numbered by element in the order of the structure's list, and are given only where an element's atoms differ by 0.05 e or more.", "A Bader charge is not an oxidation state: in a salt it's usually smaller, and in an alloy it also counts how the atoms share the space.", "Our own script averages the atoms' charges, and gives any maximum of the density on a bond between two like atoms of a non-metal or metalloid to those atoms.", "Electrons between the atoms, as in an electride, count as an atom's unless the density has a maximum there.", "The remaining notes are on the crystal's structure and ground state.", "r²SCAN puts the magnetic metals Cr, Fe and Co too low in energy beside many of their compounds, so one that has been made can seem unstable, most of all where that element is among its competing phases.", "r²SCAN can give a metal moments that are too large, or that the real one lacks, and can choose the wrong order."], "structure": {"cell": {"a": 4.012, "c": 7.4}, "sites": [["Fe", "1a", 0, 0, 0], ["Fe", "2c", 0, 0, 0.3305], ["Fe", "2d", "1/3", "2/3", 0.1106], ["Fe", "2d", "1/3", "2/3", 0.4495], ["Co", "2d", "1/3", "2/3", 0.778]], "relaxed_in": "r²SCAN", "starting_structure": "a calculated one from the Open Quantum Materials Database"}, "values": {"mean_charges_e": {"Fe": 0.07, "Co": -0.26}, "charges_of_unlike_sites_e": {"Fe1": -0.03, "Fe2": 0.11, "Fe3": 0.14, "Fe4": 0.02}, "mean_basin_volumes_Å3": {"Fe": 11.3, "Co": 11.9}}, "ground_state": {"method": "r²SCAN", "program": "our DFT code", "energy_above_hull_meV_per_atom": 11, "magnetic_order": "ferromagnetic"}, "run_times": {"this_property": ["Our DFT code, r²SCAN single point with Bader charges (9 atoms, 1,029 k-points, spin-polarised): 25 s on 16 vCPUs (AMD EPYC)."]}}